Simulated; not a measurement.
{"formula": "Sr2NbMoO6", "space_group": "C2/m", "property": "orbital make-up of the electronic states", "method": {"name": "r²SCAN+U (U = 2.7 eV on Mo), with Löwdin's projections of the states", "program": "our DFT code", "known_error": "In our tests on eleven compounds of Cr to Ni, VASP's U, which acts on other orbitals than our DFT code's, gave the d states 1 to 9 points more of the valence edge, in one made the lowest empty state another band's, and moved the d states' centre up by up to 0.4 eV and the anion's p down by up to 0.6 in the five where those were compared, while another choice of orbitals often changes a share by 10 to 60% of itself."}, "notes": ["Our DFT code projects the states on free atoms' orbitals, made orthogonal by Löwdin's method, and our own script averages over energy, so counts and shares are approximate.", "A shell's centre is the mean energy of the middle 80% of its filled states, over all its element's atoms, and its marks are the means around their 10% and 90% points. Its count includes its share of the bonds, so a formally empty shell has one too.", "What a shell has below the lowest energy that is counted, as in the 2s bands of N, O and F, is left out, so its count can be short.", "Energies are from the valence-band top, and states are counted down to −12 eV. A shell may have gaps between its marks, so its centre is a mean and needn't be a level. Weight in a distant band can pull a mark far out, and the centre too.", "The U lowers the filled states of the shell that it acts on and raises the empty ones, so these figures depend on its size.", "The shares of the highest filled and the lowest empty state are means over any states that are degenerate with them. Those within 0.3 eV can differ, since a flatter band nearby can outweigh that state.", "The rest of the states lies in shells that aren't named, such as most elements' outer s, or in no orbital, as between the atoms. Most metals' empty p shells aren't projected on, so their neighbours' counts and shares take in part of that weight.", "The empty d shell of Sr is projected on for the shares, and not for the counts.", "The d shell of Sr is wide enough to take in part of the neighbours' states, so its weight in the filled states can be too high.", "The remaining notes are on the crystal's structure and ground state.", "A non-collinear magnetic order, of which none was calculated, may be lower.", "The gap in r²SCAN+U may be too narrow, but a U on Mo or W can also open a gap in a crystal that is really a metal.", "r²SCAN+U can choose the wrong magnetic order, or give one to a crystal that really has none."], "caution": "The crystal's structure or ground state is in some doubt; see the notes after the results.", "structure": {"cell": {"a": 9.859, "b": 5.691, "c": 5.743, "beta": 125.45}, "sites": [["Sr", "4i", 0.25, 0, 0.7558], ["Nb", "2a", 0, 0, 0], ["Mo", "2d", 0, 0.5, 0.5], ["O", "4i", 0.2423, 0, 0.3087], ["O", "8j", 0.0356, 0.2443, 0.7937]], "relaxed_in": "r²SCAN+U (U = 2.7 eV on Mo)", "starting_structure": "a calculated one, made by putting other elements into a structure from the Materials Project or the Crystallography Open Database and relaxing it with the learned potential PET-OMat"}, "values": {"filled_shells": {"Nb 4d": {"electrons_per_atom": 2.6, "centre_eV": -5.43, "lower_mark_eV": -6.5, "upper_mark_eV": -2.9}, "Mo 4d": {"electrons_per_atom": 4.1, "centre_eV": -3.27, "lower_mark_eV": -6.2, "upper_mark_eV": -0.4}, "O 2p": {"electrons_per_atom": 5.1, "centre_eV": -4.01, "lower_mark_eV": -6.0, "upper_mark_eV": -2.4}}, "shares_within_0.3_eV_of_the_valence_band_top_percent": {"Mo 4d": 54, "O 2p": 42, "Sr 4d": 1, "Nb 4d": 1, "the rest": 2}, "shares_within_0.3_eV_of_the_conduction_band_bottom_percent": {"Nb 4d": 59, "Mo 4d": 26, "O 2p": 8, "Sr 4d": 4, "the rest": 2}, "shares_of_the_highest_filled_state_percent": {"Mo 4d": 53, "O 2p": 44, "Sr 4d": 1, "Nb 4d": 1, "the rest": 2}, "shares_of_the_lowest_empty_state_percent": {"Nb 4d": 60, "Mo 4d": 29, "O 2p": 5, "Sr 4d": 5, "the rest": 2}}, "ground_state": {"method": "r²SCAN+U", "program": "our DFT code", "energy_above_hull_meV_per_atom": 0, "magnetic_order": "antiferromagnetic"}, "notes_on_the_results": {"notes": ["The remaining notes are on the crystal's structure and ground state.", "The lowest calculated mixture of competing phases rests on the fitted energy of Mo, with which that metal's compounds are usually off by 0.1 eV for each of its atoms, and seldom by over 0.3. Alloys and other metal-rich compounds of Mo are left out in r²SCAN+U, and one of them might lower the mixture.", "In its magnetic order, a distortion shifts atoms by up to 0.04 Å, which is averaged out in the structure that is given."]}, "run_times": {"this_property": ["Our DFT code, r²SCAN+U single point with density of states, 2 runs (20 atoms, 75 k-points, 700-point k-mesh for the density of states, spin-polarised): 2.0 to 2.1 min each on 16 vCPUs (AMD EPYC).", "Of these, the runs added for the analysis of the shells (methods run: r²SCAN+U) used 33 vCPU-minutes.", "Of these, the runs added for the analysis of the band edges (methods run: r²SCAN+U) used 34 vCPU-minutes.", "A calculation may also rest on runs that weren't added for it."]}}